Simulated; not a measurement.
{"formula": "FeSb4", "space_group": "C222_1", "property": "band gap", "method": {"name": "HSE06, without phonons or spin–orbit coupling, but for the values that name the coupling", "program": "dft", "known_error": "In our tests on eight compounds of Cr, Fe, Co or Ni without moments, HSE06's gap was always wider than the measured one, by 0.5 to 2.3 eV, about as much as it lay above plain r²SCAN's."}, "notes": ["If this gap lies between the filled and the empty d levels of Fe, HSE06 may overstate it, since in pyrite it sets such levels over 1 eV farther apart than GW does (Zhang and Jiang, 2021, Front. Chem. 9, 747972).", "HSE06's band edges were sought on its k-mesh, at points where the ground state's bands lie at or near their edges, and where its own levels pointed to a narrower gap. So a place that symmetry doesn't fix is usually taken from those bands, and is only rough.", "The change that spin–orbit coupling makes to the gap is from HSE06 made self-consistent with it.", "Coordinates of k are in the reciprocal axes of the conventional cell.", "The remaining notes are on the crystal's structure and ground state.", "r²SCAN puts the magnetic metals Cr, Fe and Co too low in energy beside many of their compounds, so one that has been made can seem unstable, most of all where that element is among its competing phases."], "values": {"band_gap_eV": 0.84, "gap_type": "indirect", "valence_top_at": "near k = (0, 0.89, 0.33)", "conduction_bottom_at": "Γ", "least_direct_gap_eV": 0.96, "least_direct_gap_at": "near k = (0, 0.92, 0.34)", "band_gap_with_spin_orbit_eV": 0.79, "least_direct_gap_with_spin_orbit_eV": 0.89}, "structure": {"cell": {"a": 6.025, "b": 12.193, "c": 6.576}, "sites": [["Fe", "4b", 0, 0.1854, 0.25], ["Sb", "8c", 0.185, 0.1955, 0.6098], ["Sb", "8c", 0.2313, 0.4714, 0.7095]], "relaxed_in": "r²SCAN", "starting_structure": "a guess, made by putting other elements into another crystal's structure, and relaxing or resizing it with learned potentials"}, "ground_state": {"method": "r²SCAN", "program": "dft", "energy_above_hull_meV_per_atom": 116, "band_gap_eV": 0.45, "band_gap_with_spin_orbit_eV": 0.4, "magnetic_order": "none"}, "run_times": {"this_property": ["HSE06 single point with band energies, 2 runs (10 atoms): 22 s (3×3×3 k-mesh, bands at 3 k-points) and 55 s (90 k-points, bands at 14 k-points) on 16 vCPUs (AMD EPYC).", "HSE06+SOC single point with band energies (10 atoms, 3×3×3 k-mesh, bands at 3 k-points): 2.0 min on 32 vCPUs (AMD EPYC).", "Together these used 83 vCPU-minutes."]}}